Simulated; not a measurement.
{"material": "amorphous AlN", "defect": "Au in place of Al", "method": "These results are calculated by density functional theory, in the hybrid HSE06 unless a key names another functional. The film is modelled by 6 periodic cells, with no surface, which were chosen from 12 for a low energy and a wide gap. First the learned potential PET-MAD-S 1.6 quenched them from the melt at about 100 K/ps, with springs to keep hot anions from pairing. r²SCAN then aged each by keeping whichever of over 100 local disturbances lowered it, and r²SCAN+rVV10 relaxed it to zero stress. Plain r²SCAN then relaxed its atoms once more. Each site is a random Al atom of a cell. The film only relaxes about the defect, and isn't melted or annealed with it, so an impurity that was there during growth may be bonded otherwise. Our plane-wave PAW DFT code relaxed each charge at fixed volume and spin, first in r²SCAN (500 eV) from distorted starts and from the neighbouring charges' structures, and then in HSE06 (450 eV) from the best of those, at the k-point (¼, ¼, ¼), with Γ too for the band edges. Spin–orbit coupling and zero-point motion are left out. Charged cells have Kumagai and Oba's correction, and vertical levels that of Gake et al., both in our own code, with the film's dielectric constants from perturbation theory in r²SCAN, at Γ in one to three of its cells.", "known_error": "In our tests, mostly on vacancies, H and main-group guests in oxides and nitrides, a site's thermodynamic level in HSE06 moved by 0.05 eV in VASP at the same structures (root mean square), by 0.2 in a cell four times as large, and by 0.2 with 60% more starts, which moved a mean of six sites by 0.1. Most hardly moved, and a few by 1 eV or more. Those starts moved HSE06's vertical levels by 0.4 eV, and formation energies in both HSE06 and r²SCAN by 0.2, apart from two sites in Si₃N₄. Where we compared them, HSE06's gaps of such cells lay from about 1.5 eV under measured ones (SiO₂ and AlN) to about 1 over (Nb₂O₅), so whether a level near an edge is in a real film's gap isn't settled.", "check_against_measurements": "We found no measured level of an identified defect in an amorphous nitride. In HSE06, eleven vertical levels in amorphous oxides were 0.9 eV from measured absorption, photoemission and detrapping energies (root mean square), which misses our bar of 0.6, though an absorption also has the attraction that these leave out. The error in a change was 1.2 eV, against 2.1 for predicting none. HSE06's thermodynamic levels in two silicate glasses failed against redox potentials in melts: under 80% of pairs were in order, and changes were worse than predicting none. A melt compensates each charge and these cells don't, and the errors follow the defect's charge, by about 1 eV for each unit.", "definitions": "A level is the Fermi level at which two relaxed charges are equal in energy, whatever barrier lies between them. A vertical level keeps the atoms of its first charge, and has no attraction between electron and hole. Each method's edges are its own highest filled and lowest empty levels of the same cell with nothing added. They can be tail states, and they and the film's own traps can lie on the miscoordinated atoms that a fast quench leaves. U is the level at which a charge gains an electron less that at which it loses one. It is given only at sites where every carrier is on or beside the defect, and the spin on the Au changes in both steps with no bond between anions made or broken, so its mean needn't be the difference of the mean levels. A carrier counts as spread if under about half of it lies in a sphere of 15 atoms' volume. So small a cell can't hold a shallow, hydrogen-like state. A state with no unpaired electron is spin-restricted. Each method has its own state of each charge, which is the lowest that it found, except that one with a spread carrier has to be 0.7 eV lower to count, and one with a carrier trapped elsewhere 0.5 eV. Charges that weren't tried can be lower, as the film itself can trap further carriers. A bond is any contact within 0.45 Å of the covalent radii's sum that no third atom bridges at over 80°. Formation energies have the Fermi level at the method's own valence edge, and exchange atoms with fcc Au and fcc Al. They leave out what the glass itself gained, where undoing the defect shows a gain. If the Au held all the change, its formal valence would be the charge plus 3. An atom's spin or share is that in its Voronoi cell.", "charges_tried": ["+1", "0", "−1", "−2"], "site": "6 of 6", "place_angstrom": [6.14, 2.59, 10.86], "bonds_of_the_Al_that_was_there_in_r2scan": "N at 1.81, N at 1.84, N at 1.90, N at 2.07 Å", "the_host_cells_atoms_by_number_of_bonds_in_r2scan": {"Al": {"4": 51, "5": 3}, "N": {"3": 1, "4": 49, "5": 4}}, "structure_before_relaxing_made_from_the_r2scan_host": {"lattice_angstrom": [[10.345, -0.01, -0.03], [-0.01, 10.449, 0.136], [-0.03, 0.136, 10.866]], "positions_angstrom": {"Al1": [2.64, 5.75, 8.43], "Al2": [3.62, 6.28, 2.15], "Al3": [2.04, 7.48, 6.22], "Al4": [5.3, 8.12, 1.53], "Al5": [7.94, 7.96, 10.66], "Al6": [5.84, 3.14, 5.08], "Al7": [6.92, 2.48, 2.46], "Al8": [7.65, 4.36, 9.12], "Al9": [6.53, 1.86, 7.75], "Al10": [9.34, 6.82, 5.36], "Al11": [10.36, 9.59, 3.05], "Al12": [4.44, 0.67, 1.73], "Al13": [5.62, 0.11, 3.79], "Al14": [2.45, 4.37, 10.92], "Al15": [2.85, 9.92, 7.93], "Al16": [1.67, 7.42, 3.79], "Al17": [7.8, 7.5, 7.73], "Al18": [8.33, 1.03, 4.96], "Al19": [0.64, 2.03, 5.98], "Al20": [1.8, 2.66, 8.92], "Al21": [5.23, 5.73, 10.55], "Al22": [9.36, 6.73, 2.47], "Al23": [0.4, 8.05, 8.86], "Al24": [0.54, 1.56, 3.34], "Al25": [3.15, 2.39, 3.88], "Al26": [5.68, 9.65, 6.61], "Al27": [4.69, 4.04, 8.49], "Al28": [10.06, 10.11, 10.99], "Al29": [8.53, 9.84, 7.49], "Al30": [0.27, 9.4, 5.95], "Al31": [2.78, 9.32, 10.89], "Al32": [9.11, 4.09, 4.35], "Al33": [3.48, 5.15, 5.01], "Al34": [10.17, 5.59, 10.41], "Al35": [7.68, 0.61, 10.3], "Al36": [5.56, 6.44, 7.21], "Al37": [9.65, 2.34, 0.02], "Al38": [3.6, 1.76, 6.74], "Al39": [4.8, 7.65, 4.52], "Al40": [7.97, 4.5, 6.61], "Al41": [4.19, 0.7, 9.64], "Al42": [6.62, 5.7, 3.8], "Al43": [1.18, 4.6, 2.5], "Al44": [5.08, 8.02, 9.23], "Al45": [2.92, 10.09, 4.82], "Al46": [0.63, 4.9, 7.14], "Al47": [1.4, 7.38, 0.96], "Al48": [4.95, 3.97, 2.18], "Al49": [7.71, 8.61, 4.57], "Al50": [1.81, 1.55, 1.06], "Al51": [8.36, 4.76, 1.29], "Al52": [7.67, 10.29, 2.05], "Al53": [9.46, 1.95, 8.0], "N54": [5.98, 4.13, 9.87], "N55": [0.46, 7.91, 2.46], "N56": [3.27, 7.87, 1.24], "N57": [9.7, 2.33, 4.52], "N58": [6.03, 7.5, 10.78], "N59": [3.22, 0.49, 0.4], "N60": [3.07, 8.22, 4.76], "N61": [5.84, 9.87, 2.08], "N62": [0.7, 6.13, 8.79], "N63": [7.28, 4.28, 4.94], "N64": [0.55, 7.65, 5.19], "N65": [1.05, 10.38, 4.45], "N66": [7.84, 1.72, 0.98], "N67": [8.13, 6.94, 3.87], "N68": [2.37, 2.3, 5.52], "N69": [3.87, 0.68, 3.49], "N70": [0.99, 8.83, 10.5], "N71": [4.44, 6.21, 8.76], "N72": [2.98, 4.07, 9.14], "N73": [9.6, 5.1, 5.93], "N74": [1.31, 5.5, 0.75], "N75": [8.6, 8.37, 6.25], "N76": [0.31, 0.53, 1.61], "N77": [4.03, 4.94, 0.94], "N78": [1.45, 8.81, 7.45], "N79": [6.04, 1.22, 9.56], "N80": [8.82, 8.44, 8.93], "N81": [5.07, 6.1, 5.5], "N82": [7.96, 3.04, 7.82], "N83": [8.89, 6.48, 0.65], "N84": [5.23, 2.29, 1.53], "N85": [1.81, 2.74, 2.59], "N86": [3.94, 10.38, 6.47], "N87": [1.17, 2.86, 10.68], "N88": [6.04, 8.19, 7.69], "N89": [8.58, 10.01, 3.69], "N90": [6.69, 1.64, 4.13], "N91": [2.9, 1.29, 8.42], "N92": [3.86, 9.33, 9.39], "N93": [2.34, 5.64, 6.58], "N94": [5.27, 6.83, 2.89], "N95": [7.3, 5.74, 7.82], "N96": [5.13, 2.9, 6.97], "N97": [8.31, 9.46, 0.56], "N98": [9.69, 4.82, 2.73], "N99": [4.41, 3.75, 4.01], "N100": [9.81, 0.56, 6.61], "N101": [7.1, 0.41, 6.77], "N102": [9.38, 1.06, 9.64], "N103": [6.82, 4.38, 2.23], "N104": [5.96, 9.05, 4.88], "N105": [8.92, 4.17, 10.49], "N106": [0.53, 3.06, 7.61], "N107": [2.39, 5.72, 3.46], "Au108": [6.14, 2.59, 10.86]}}, "gap_in_hse06_ev": 3.47, "gap_in_r2scan_ev": 2.75, "levels": [{"charges": "+1/0", "above_valence_edge_in_hse06_ev": 0.65, "below_conduction_edge_in_hse06_ev": 2.82, "above_valence_edge_in_r2scan_ev": 0.12, "notes_on_hse06": ["Here the spin changes on the atoms beside the Au, and hardly on the Au itself."]}, {"charges": "0/−1", "above_valence_edge_in_hse06_ev": 1.21, "below_conduction_edge_in_hse06_ev": 2.26, "above_valence_edge_in_r2scan_ev": 0.64}, {"charges": "−1/−2", "above_valence_edge_in_hse06_ev": 1.52, "below_conduction_edge_in_hse06_ev": 1.95, "above_valence_edge_in_r2scan_ev": 1.09}], "vertical_levels": [{"from_charge": "+1", "to_charge": "0", "above_valence_edge_in_hse06_ev": 1.88, "below_conduction_edge_in_hse06_ev": 1.58}, {"from_charge": "0", "to_charge": "−1", "above_valence_edge_in_hse06_ev": 2.65, "below_conduction_edge_in_hse06_ev": 0.82}, {"from_charge": "−1", "to_charge": "0", "above_valence_edge_in_hse06_ev": 0.15, "below_conduction_edge_in_hse06_ev": 3.32}, {"from_charge": "−1", "to_charge": "−2", "above_valence_edge_in_hse06_ev": 2.16, "below_conduction_edge_in_hse06_ev": 1.31}, {"from_charge": "−2", "to_charge": "−1", "above_valence_edge_in_hse06_ev": 0.9, "below_conduction_edge_in_hse06_ev": 2.57}], "u_by_charge_in_hse06_ev": {"−1": 0.3}, "states_in_hse06": [{"charge": "+1", "unpaired_electrons": 1, "carriers": "on or beside the defect", "lowest_of_the_charges_tried_at_fermi_levels": "below 0.65 eV", "formation_energy_in_r2scan_ev": 6.67, "correction_included_in_hse06_ev": 0.38, "bonds_of_the_added_Au": "N at 2.00, N at 2.12, N at 2.13, N at 2.17, N at 2.28 Å", "atoms_with_most_spin": [{"atom": "N84", "spin": 0.58, "from_the_added_atom_angstrom": 2.3, "bonds": "Al at 1.81, Al at 1.83, Al at 1.92, Au at 2.28 Å"}, {"atom": "Au108", "spin": 0.14}], "other_minima": [{"uncorrected_energy_over_this_in_hse06_ev": 0.08, "unpaired_electrons": 1, "carriers": "some trapped elsewhere in the film"}, {"uncorrected_energy_over_this_in_hse06_ev": 0.62, "unpaired_electrons": 1, "carriers": "some trapped elsewhere in the film"}, {"uncorrected_energy_over_this_in_hse06_ev": 0.72, "unpaired_electrons": 3, "carriers": "some trapped elsewhere in the film"}, {"uncorrected_energy_over_this_in_hse06_ev": 1.08, "unpaired_electrons": 3, "carriers": "some trapped elsewhere in the film"}], "unpaired_electrons_tried_in_either_method": [1, 3], "starts": {"HSE06": 6, "r²SCAN": 22}, "largest_force_ev_per_angstrom": 0.011, "relaxed_positions_of_atoms_that_moved_over_0.15_angstrom": {"Al7": [6.94, 2.34, 2.6], "Al12": [4.42, 0.51, 1.77], "Al42": [6.5, 5.89, 4.13], "N54": [5.93, 4.3, 9.68], "N66": [7.86, 1.52, 1.18], "N84": [5.16, 2.17, 1.9], "N103": [6.84, 4.05, 1.75], "Au108": [6.43, 2.85, 10.96]}}, {"charge": "0", "unpaired_electrons": 0, "carriers": "on or beside the defect", "lowest_of_the_charges_tried_at_fermi_levels": "above 0.65 eV and below 1.21 eV", "formation_energy_in_r2scan_ev": 6.79, "bonds_of_the_added_Au": "N at 1.99, N at 2.00, N at 2.10, N at 2.34 Å", "other_minima": [{"uncorrected_energy_over_this_in_hse06_ev": 0.37, "unpaired_electrons": 0}, {"uncorrected_energy_over_this_in_hse06_ev": 0.38, "unpaired_electrons": 2, "carriers": "some trapped elsewhere in the film"}], "unpaired_electrons_tried_in_either_method": [0, 2], "starts": {"HSE06": 3, "r²SCAN": 21}, "largest_force_ev_per_angstrom": 0.009, "relaxed_positions_of_atoms_that_moved_over_0.15_angstrom": {"Al18": [8.47, 1.03, 4.85], "Al21": [5.12, 5.88, 10.35], "Al27": [4.52, 3.97, 8.26], "Al35": [7.61, 0.84, 10.47], "Al48": [5.0, 3.97, 2.36], "N54": [5.85, 4.41, 9.43], "N66": [8.08, 1.65, 1.21], "N71": [4.25, 6.49, 8.75], "N77": [4.15, 4.75, 0.84], "N79": [5.95, 1.45, 9.69], "N84": [5.19, 2.21, 1.81], "N101": [6.96, 0.37, 7.11], "Au108": [5.36, 3.1, 10.84]}}, {"charge": "−1", "unpaired_electrons": 1, "carriers": "on or beside the defect", "lowest_of_the_charges_tried_at_fermi_levels": "above 1.21 eV and below 1.52 eV", "formation_energy_in_r2scan_ev": 7.43, "correction_included_in_hse06_ev": -0.05, "bonds_of_the_added_Au": "N at 2.03, N at 2.12, N at 2.14, Al at 2.53 Å", "atoms_with_most_spin": [{"atom": "N54", "spin": 0.28, "from_the_added_atom_angstrom": 2.1, "bonds": "Al at 1.82, Al at 1.84, Al at 1.86, Au at 2.14 Å"}, {"atom": "Au108", "spin": 0.28}, {"atom": "N84", "spin": 0.15, "from_the_added_atom_angstrom": 2.0, "bonds": "Al at 1.79, Al at 1.83, Al at 1.89, Au at 2.03 Å"}], "unpaired_electrons_tried_in_either_method": [1], "starts": {"HSE06": 1, "r²SCAN": 14}, "largest_force_ev_per_angstrom": 0.03, "relaxed_positions_of_atoms_that_moved_over_0.15_angstrom": {"Al9": [6.59, 1.79, 7.62], "Al21": [5.13, 5.83, 10.48], "Al27": [4.65, 3.84, 8.46], "N54": [5.91, 4.32, 9.71], "N66": [8.01, 1.64, 1.14], "N71": [4.34, 6.41, 8.78], "N79": [6.14, 0.89, 9.23], "N84": [5.14, 2.34, 1.72], "N101": [7.2, 0.41, 6.57], "Au108": [5.73, 2.41, 10.65]}}, {"charge": "−2", "unpaired_electrons": 0, "carriers": "on or beside the defect", "lowest_of_the_charges_tried_at_fermi_levels": "above 1.52 eV", "formation_energy_in_r2scan_ev": 8.52, "correction_included_in_hse06_ev": 0.29, "bonds_of_the_added_Au": "N at 2.10, N at 2.18, N at 2.21, Al at 2.47 Å", "unpaired_electrons_tried_in_either_method": [0, 2], "starts": {"HSE06": 1, "r²SCAN": 10}, "largest_force_ev_per_angstrom": 0.022, "relaxed_positions_of_atoms_that_moved_over_0.15_angstrom": {"Al21": [5.11, 5.85, 10.43], "Al27": [4.67, 3.75, 8.5], "N54": [5.92, 4.43, 9.64], "N66": [8.03, 1.65, 1.15], "N71": [4.3, 6.51, 8.78], "N79": [6.15, 0.81, 9.2], "N84": [5.13, 2.31, 1.73], "N100": [9.92, 0.54, 6.74], "N101": [7.22, 0.42, 6.56], "Au108": [5.67, 2.48, 10.57]}}]}